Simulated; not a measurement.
{"formula": "Fe3Te4", "space_group": "R-3", "property": "band gap", "method": {"name": "HSE06, without phonons or spin–orbit coupling", "program": "dft", "known_error": "In our tests HSE06 left no gap in two magnets that are measured to have one of about 1 eV or more."}, "notes": ["The calculation keeps the crystal's symmetry, so it could miss a gap that needs orbitals or charges to order, or atoms to pair.", "The remaining notes are on the crystal's structure and ground state.", "r²SCAN can give a metal moments that are too large, or that the real one lacks, and can choose the wrong order."], "structure": {"cell": {"a": 10.032, "c": 11.253}, "sites": [["Fe", "18f", 0.0079, 0.1465, 0.3955], ["Te", "6c", 0, 0, 0.2019], ["Te", "18f", 0.0155, 0.3687, 0.2494]], "relaxed_in": "r²SCAN", "starting_structure": "a calculated one from the Open Quantum Materials Database"}, "values": {"band_gap_eV": 0.0}, "ground_state": {"method": "r²SCAN", "program": "dft", "energy_above_hull_meV_per_atom": 74, "band_gap_eV": 0.0, "band_gap_with_spin_orbit_eV": 0.0, "magnetic_order": "ferromagnetic"}, "notes_on_the_results": {"notes": ["Neither spin has a gap at the Fermi level in HSE06."]}, "run_times": {"this_property": ["HSE06 single point with band energies (14 atoms, 54 k-points, bands at 6 k-points, spin-polarised): 2.8 min on 16 vCPUs (AMD EPYC).", "HSE06 single point with band energies (14 atoms, 54 k-points, bands at 6 k-points, spin-polarised): 2.9 min on 32 vCPUs (AMD EPYC).", "PBEsol+U single point, 2 runs (14 atoms, 3×3×3 k-mesh, spin-polarised): 15 to 16 s each on 4 vCPUs (AMD EPYC).", "PBEsol+U search for the lowest filling of the orbitals (14 atoms, 3×3×3 k-mesh, spin-polarised, light settings): 5.0 min on 4 vCPUs (AMD EPYC).", "Together these used 2.7 vCPU-hours."]}}